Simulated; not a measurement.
{"formula": "Ta2NbIn", "space_group": "P4/mmm", "property": "Bader charges", "method": {"name": "r²SCAN, with Bader's analysis of the density", "program": "our DFT code", "known_error": "In our tests on over 100 crystals, our DFT code's and VASP's mean charges of an element differed by 0.01 e in the median, and by about 0.3 e at most, in perchlorates, where our DFT code's match a calculation with all the electrons."}, "notes": ["A Bader charge is not an oxidation state: in a salt it's usually smaller, and in an alloy it also counts how the atoms share the space.", "Our own script averages the atoms' charges, and gives any maximum of the density on a bond between two like atoms of a non-metal or metalloid to those atoms.", "Electrons between the atoms, as in an electride, count as an atom's unless the density has a maximum there.", "The values leave out spin–orbit coupling."], "values": {"mean_charges_e": {"Ta": 0.21, "Nb": 0.19, "In": -0.61}, "mean_basin_volumes_Å3": {"Ta": 18.6, "Nb": 16.6, "In": 21.2}}, "structure": {"cell": {"a": 3.436, "c": 6.36}, "sites": [["Ta", "2g", 0, 0, 0.2283], ["Nb", "1c", 0.5, 0.5, 0], ["In", "1d", 0.5, 0.5, 0.5]], "relaxed_in": "r²SCAN", "starting_structure": "a calculated one from the Alexandria database"}, "ground_state": {"method": "r²SCAN", "program": "our DFT code", "energy_above_hull_meV_per_atom": 44, "magnetic_order": "none"}, "run_times": {"this_property": ["Our DFT code, r²SCAN single point with Bader charges (4 atoms, 2,744 k-points): 19 s on 4 vCPUs (Intel Xeon)."]}}